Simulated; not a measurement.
{"formula": "CaNTe", "space_group": "P2_1/c", "property": "spin–orbit splittings at the band edges", "method": {"name": "r²SCAN with spin–orbit coupling", "program": "dft", "known_error": "In our tests on 11 semiconductors with no atom heavier than tellurium, r²SCAN's split-off energies were typically 5% under the measured ones (in Carrier and Wei, arXiv:cond-mat/0403409), while its gaps are usually too narrow, and its spin splittings have had only one test against measurement (Sakano et al., arXiv:1205.3005)."}, "notes": ["The bands, and so the gap, were made self-consistent with spin–orbit coupling, with no atom moved.", "The crystal has an inversion, which with time reversal keeps every level twofold, so no band's spins are split.", "Coordinates of k are in the reciprocal axes of the conventional cell.", "The remaining notes are on the crystal's structure and ground state.", "The gap in r²SCAN+rVV10 is typically 20 to 30% too narrow, by our tests.", "With spin–orbit coupling a gap in r²SCAN+rVV10 is usually too narrow, so it needn't be nearer the real one than the gap without."], "values": {"r²SCAN_gap_without_the_coupling_eV": 1.74, "r²SCAN_gap_with_the_coupling_eV": 1.52, "valence_top_at": "Γ", "conduction_bottom_at": "zone-boundary point k = (0.5, 0, 0)", "valence_spin_splitting_meV": 0, "valence_spin_splitting_coefficient_α_eV_Å": 0, "conduction_spin_splitting_meV": 0, "conduction_spin_splitting_coefficient_α_eV_Å": 0}, "structure": {"cell": {"a": 9.361, "b": 4.4, "c": 8.878, "beta": 103.75}, "sites": [["Ca", "4e", 0.1619, 0.2485, 0.4156], ["N", "4e", 0.4471, 0.0596, 0.4868], ["Te", "4e", 0.1853, 0.7498, 0.1714]], "relaxed_in": "r²SCAN+rVV10", "starting_structure": "a calculated one from the Alexandria database"}, "ground_state": {"method": "r²SCAN+rVV10", "program": "dft", "energy_above_hull_meV_per_atom": 102, "magnetic_order": "none"}, "notes_on_the_results": {"notes": ["Without the coupling, neither edge is a threefold level that lies clear of the other bands, so no split-off energy is given."]}, "run_times": {"this_property": ["r²SCAN single point, 2 runs (12 atoms): 11 s (30 k-points) and 15 s (100 k-points) on 4 vCPUs (AMD EPYC).", "r²SCAN single point with band energies (12 atoms, 30 k-points, bands at 84 k-points): 14 s on 16 vCPUs (AMD EPYC).", "r²SCAN single point with band energies (12 atoms, 30 k-points, bands at 22 k-points): 15 s on 4 vCPUs (AMD EPYC).", "r²SCAN+SOC single point with band energies (12 atoms, 30 k-points, with a search for the band edges over many further k-points): 15 s on 16 vCPUs (AMD EPYC).", "Together these used 10 vCPU-minutes."]}}